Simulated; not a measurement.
{"formula": "FeOF", "space_group": "Pnma", "property": "Bader charges", "method": {"name": "r²SCAN+U (U = 2.5 eV on Fe), with Bader's analysis of the density", "program": "our DFT code", "known_error": "In our tests on over 100 crystals, our DFT code's and VASP's mean charges of an element differed by 0.01 e in the median, and by about 0.3 e at most, in perchlorates, where our DFT code's match a calculation with all the electrons."}, "notes": ["A Bader charge is not an oxidation state: in a salt it's usually smaller, and in an alloy it also counts how the atoms share the space.", "Our own script averages the atoms' charges, and gives any maximum of the density on a bond between two like atoms of a non-metal or metalloid to those atoms.", "The remaining notes are on the crystal's structure and ground state.", "In our tests on oxides, the gap in r²SCAN with a U missed measured ones by 0.5 eV on average, and was about as often too wide as too narrow.", "r²SCAN+U can choose the wrong magnetic order, or give one to a crystal that really has none."], "caution": "The crystal's structure or ground state is in some doubt; see the notes after the results.", "values": {"mean_charges_e": {"Fe": 1.98, "O": -1.2, "F": -0.78}, "mean_basin_volumes_Å3": {"Fe": 7.8, "O": 14.3, "F": 14.0}}, "structure": {"cell": {"a": 9.577, "b": 3.037, "c": 4.962}, "sites": [["Fe", "4c", 0.1572, 0.25, 0.0218], ["O", "4c", 0.2714, 0.25, 0.3282], ["F", "4c", 0.4683, 0.25, 0.6928]], "relaxed_in": "r²SCAN+U (U = 2.5 eV on Fe)", "starting_structure": "a calculated one from the Materials Project"}, "ground_state": {"method": "r²SCAN+U", "program": "our DFT code", "energy_above_hull_meV_per_atom": 19, "magnetic_order": "antiferromagnetic"}, "notes_on_the_results": {"notes": ["The remaining notes are on the crystal's structure and ground state.", "Another structure of this formula, one from the Materials Project in space group P4_2/m, lies 17 meV per atom below the crystal."]}, "run_times": {"this_property": ["Our DFT code, r²SCAN+U single point with Bader charges (12 atoms, 270 k-points, spin-polarised): 72 s on 4 vCPUs (AMD EPYC)."]}}